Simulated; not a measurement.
{"title": "A matched pair for the selective deposition of Mo: MoO₂Cl₂, with aniline as the inhibitor, on H-terminated Ge and on HfO₂", "precursor": "MoO₂Cl₂ [dichlorodioxomolybdenum]", "inhibitor": "aniline", "co-reactant": "H₂ [hydrogen]", "series": ["Selective deposition: MoO₂Cl₂ [dichlorodioxomolybdenum], after aniline, on two surfaces. The first is each member in turn, and the second is amorphous HfO₂ with 6.7 OH per nm²"], "method": "Plane-wave PAW DFT, on periodic slabs. Learned potentials quenched any glass and proposed the poses and paths, and r²SCAN+rVV10 refined the lowest, so it gives the structures, bond lengths and charges. The other functionals' energies are single points on those structures, with hybrids only where the slab has a gap. A lower pose or path may exist, and only a few sorts of first reaction were searched. On a layer those were up to three sorts at what is left of the surface, and one attack on the inhibitor.", "known_errors": "Such calculations failed our test of whether they predict a measured selectivity. A kinetic rule, which we fixed beforehand, turned their energies into a call of growth on one surface, on the other, or with no selectivity. It was right for 22 of 50 published cases (44%), where always saying “no selectivity” is right for 25. Of the 25 selective cases it got 6 and had 3 backwards, and it called 9 of the other 25 selective. Where all the functionals agreed it was right for 19 of 38. On 24 further cases it got 11, as does that same guess. This tests the slabs, the energies and that rule together, and says nothing of any one energy's accuracy. The simpler comparisons of rates that are given here weren't tested themselves, and neither they nor the methods' agreement should be read as a forecast of whether or where a film grows. Each surface is one small, ideal patch, which is taken to stay as it is. A rate is that of the most reactive site that was found, however scarce, so a face with few such sites can seem as reactive as one with many. Steps, grain boundaries, dirt, later reactions, the precursor's decomposition in the gas and the growth of nuclei are left out, so a ratio of first steps' rates isn't a film's selectivity. This method's transition states missed our check against measurements: r²SCAN+rVV10 put 18 of 19, mostly of small molecules on silicon and metals, lower against the gas than experiments do, and was off by 0.38 eV on average (76% of their mean size, or 3.7 decades in a rate at 250 °C), and rev-vdW-DF2 by 0.30 eV (59%). A second check judged r²SCAN+rVV10's mean errors by pass marks that we fixed beforehand. Its measurements are mostly of small molecules, and its desorptions mostly of weakly bound ones, near 200 K. The 55 free-energy barriers to desorption from metals were 22% off, mostly too high, which passes, but is no better than guessing one value for all (rev-vdW-DF2 was 30% off, mostly too low, and misses). Without Au and Ag r²SCAN+rVV10's error is 32%, which would miss. The 31 on bare oxides and graphite were 18% off, which passes (rev-vdW-DF2 was 29% off, and misses). The 20 prefactors of desorption were 1.5 decades off, mostly too high, which only just passes, but is no better than guessing one value for all. The 16 free-energy barriers to a first reaction on metals were 26% off, mostly too low, which misses (rev-vdW-DF2 was 26% off, mostly too low, and misses). The 14 free-energy barriers to a layer's decomposition on metals were 51% off, mostly too high, which misses, and is no better than guessing one value for all (rev-vdW-DF2 was 50% off, and misses). The worst was four times too high, in a perfect layer that left its fragments no free site, and 3 more layers gave no value. The 10 chances that a precursor reacts at a collision were 4.2 decades off, too high in 8, which misses, and is no better than guessing one value for all (rev-vdW-DF2 was 4.0 decades off, too high in 8, and misses). About half of those references are our estimates from the dose that saturates a face, whereas the calculation is for its best site. The 12 chances that H₂ or CH₄ reacts at a collision with a metal were 1.6 decades off, too high in 12, which passes (rev-vdW-DF2 was 1.0 decades off, too high in 10, and passes). The 43 full layers' densities were 27% off, which misses. On metals the outcome was right for 42 of 43 molecules that react on heating, and 18 of 27 that leave whole, which misses. Another 5 of its slowest cases hadn't ended. No rate was checked for a precursor of Mo, Ru or Hf, on a native oxide, or for any precursor on a layer. Our H-terminated Ge(100) is taken to keep all its H, but a dimer's loss of H₂ costs only 1.3 eV on average in r²SCAN+rVV10. So a hot face has some bare dimers, whose reactions are left out, and can outweigh those that are given.", "definitions": "Energies are electronic ones, in eV, with no zero-point term. A binding energy, a top and a reaction energy count from the surface and the molecule apart, and are negative where they lie lower. A reaction's top is its highest saddle, or what stands in for one, and its products may lie higher still. Its barrier is that top above the whole molecule's bound state, as it's given. No barrier was searched between that state and the gas or a path's start, so the desorption barrier is taken as the binding's size. A reaction's values are those of the site where its path was followed, and its product may lie lower at another. A table of the fastest reaction's rates takes each method's own fastest at each temperature. But on a layer each reaction's way in from the gas was followed too, and gives the top where it's the harder step. A layer's loss counts from the intact layer, with any co-reactant apart. It's that of one of the better-held molecules, so a weaker one may go sooner, and the last ones later. A method that has no value for it is given r²SCAN+rVV10's in the fates. Those and the uptakes are a freshly dosed layer's, before any co-reactant. A star marks what is bound to the surface, and ·H a molecule or ligand that has taken up a hydrogen.", "rates": {"about": "Rates are by transition-state theory, from each named method's energies on r²SCAN+rVV10's structures, with a value for each temperature. The spread is the range of the methods' logarithms. rev-vdW-DF2 and optB88-vdW are close kin, so their agreement shows little. Gases are ideal, with their translation, rigid rotation, symmetry number and spin. Calculated vibrations are r²SCAN+rVV10's harmonic ones, of the whole molecule and of the surface's light atoms that it engages. A small imaginary one counts as real, and any under 50 cm⁻¹ is raised to that. Vibrations from the clean face are r²SCAN+rVV10's harmonic ones for the same sort of state without the inhibitor, so they leave out any entropy that crowding takes. Estimated vibrations come from a rule of ours, which turns a gas's rigid motions into soft vibrations and is fitted to calculated ones, so their prefactors are only typical ones. On 919 calculated states, most of them outside that fit, it misses the free energy's thermal part by 12% on average (about 13-fold in a rate at 280 °C), and by far more with bulky ligands, so it's shifted to match a like calculated state where there is one. Every site is taken to cover 0.2 nm², to match the calculated one, to ignore its neighbours and to trap each molecule that strikes it while it's empty. Desorption follows from that by detailed balance. “At once” marks a constant over kT/h, about 10¹³ s⁻¹, where this theory fails and no spread is given. A reaction's rate is how fast an unreacted site is converted for good, if that were its only reaction. A product can fall back until its by-product leaves, or until a further step uses it up, which is assumed to take a second. Only the time that a site spends unreacted is counted, so a rate can exceed that step's. A layer's group that leaves as a molecule counts as lost only once it's in the gas. The rate includes the wait for a molecule, so it can't exceed the collisions, and methods that all reach that limit may still differ on the barrier. Tunnelling, other conformers and a weakly bound molecule's free gliding are left out, so the spread isn't the whole error. These are single steps on an ideal face, and not rates of growth.", "celsius": [250, 400, 550], "pressures_Pa": {"precursor": 10, "inhibitor": 100, "co-reactant": 100}}, "surfaces": {"H-terminated Ge": {"is": "Ge(100)-(2×1), with one H on each dimer atom", "slab's_band_edges_from_the_vacuum_eV": {"r²SCAN+rVV10": {"highest_filled": -4.93, "lowest_empty": -3.54}, "HSE06-D3(BJ)": {"highest_filled": -5.11, "lowest_empty": -3.32}}}, "HfO₂": {"is": "amorphous HfO₂ with 6.7 OH per nm²", "note": "This is one patch of 1.2 nm² of one glass, whose sites differ from each other and from other patches'.", "slab's_band_edges_from_the_vacuum_eV": {"r²SCAN+rVV10": {"highest_filled": -5.69, "lowest_empty": -1.4}, "HSE06-D3(BJ)": {"highest_filled": -6.39, "lowest_empty": -1.07}}}}, "precursor_on_the_clean_surfaces": {"H-terminated Ge": {"cell": "1.28 nm², 80 atoms before the gas, 2×2 k-points and 540 eV", "whole_molecule": {"held_by": "no bond or hydrogen bond, going by distances", "shortest_distances_Å": {"its Mo to the face's H": 2.6}, "binding_energy_eV": {"r²SCAN+rVV10": -0.47, "rev-vdW-DF2": -0.38, "optB88-vdW": -0.53, "HSE06-D3(BJ)": -0.67, "spread": "0.29 eV (62%)"}, "vibrations": "calculated", "desorption": {"log10_rate_constant_per_second": {"r²SCAN+rVV10": [13.0, "at once", "at once"], "rev-vdW-DF2": ["at once", "at once", "at once"], "optB88-vdW": [12.4, "at once", "at once"], "HSE06-D3(BJ)": [11.0, 12.2, 12.9]}}}, "fastest_reaction_by_r²SCAN+rVV10_at_400_C": {"equation": "Ge–H* + MoO₂Cl₂ → Ge–Cl* + MoHO₂Cl", "sort": "a swap of its Cl for the hydrogen of the face's Ge–H", "lengths_at_its_top_Å": {"Ge–H, parting": 1.93, "Ge–Cl, forming": 2.56, "Mo–H, forming": 1.8}, "barrier_eV": {"r²SCAN+rVV10": 0.89, "rev-vdW-DF2": 0.76, "optB88-vdW": 0.78, "HSE06-D3(BJ)": 0.84, "spread": "0.13 eV (15%)"}, "reaction_energy_with_the_by_product_in_the_gas_eV": {"r²SCAN+rVV10": 0.69, "rev-vdW-DF2": 0.61, "optB88-vdW": 0.58, "HSE06-D3(BJ)": 0.55, "spread": "0.14 eV (20%)"}, "desorption_barrier_of_the_by_product_eV": {"r²SCAN+rVV10": 0.51, "rev-vdW-DF2": 0.4, "optB88-vdW": 0.52, "HSE06-D3(BJ)": 0.67, "spread": "0.27 eV (53%)"}, "vibrations": "calculated", "log10_prefactor_per_second_at_400_C": 12.2}, "log10_rate_of_the_fastest_reaction_per_site_per_second": {"r²SCAN+rVV10": [-4.9, -3.9, -3.1], "rev-vdW-DF2": [-4.6, -3.6, -2.9], "optB88-vdW": [-3.3, -2.6, -2.1], "HSE06-D3(BJ)": [-2.5, -2.0, -1.6], "spread": [2.4, 1.5]}, "other_reactions": [{"equation": "Ge–H* + MoO₂Cl₂ → Ge–(MoO₂Cl₂·H)*", "r²SCAN+rVV10": {"reaction_energy_eV": -0.21}, "notes_on_the_results": {"doubts": ["At 400 °C its product mostly falls back."]}}, {"equation": "Ge–H* + MoO₂Cl₂ → Ge–MoO₂Cl* + HCl", "r²SCAN+rVV10": {"reaction_energy_with_the_by_product_in_the_gas_eV": 0.44}}, {"equation": "MoO₂Cl₂ → MoO₂Cl₂*, with new covalent bonds", "doubts": ["Some of these results are doubtful; see the notes after them."], "r²SCAN+rVV10": {"reaction_energy_eV": -0.5}, "notes_on_the_results": {"doubts": ["At 400 °C its product mostly falls back.", "Its reaction energy is that of a lower form of the product, to which no way was calculated."]}}, {"equation": "MoO₂Cl₂ → MoO₂Cl* + Cl*", "doubts": ["Its top is the highest structure on the lowest way through all that DFT's search calculated, and may be no true saddle.", "Some of these results are doubtful; see the notes after them."], "r²SCAN+rVV10": {"reaction_energy_eV": 0.06}, "notes_on_the_results": {"doubts": ["At 400 °C its product mostly falls back.", "Its reaction energy is that of a lower form of the product, to which no way was calculated."]}}]}, "HfO₂": {"cell": "1.19 nm², 105 atoms before the gas, 1×1 k-points and 540 eV", "doubts": ["Some of these results are doubtful; see the notes after them."], "whole_molecule": {"held_by": "2 bonds between its Mo and the face's O, 1 bond between its O and the face's Hf, 1 hydrogen bond between its Cl and the face's H and 1 hydrogen bond between its O and the face's H", "shortest_distances_Å": {"its Mo to the face's O": 2.07, "its O to the face's Hf": 2.21, "its Cl to the face's H": 2.14}, "its_most_stretched_bond": "Mo–Cl, by 9%", "bader_charge_of_the_bound_molecule_e": -0.22, "binding_energy_eV": {"r²SCAN+rVV10": -1.92, "rev-vdW-DF2": -1.5, "optB88-vdW": -1.7, "HSE06-D3(BJ)": -1.88, "ωB97M-V": -1.86, "spread": "0.42 eV (22%)"}, "vibrations": "calculated", "desorption": {"log10_prefactor_per_second_at_400_C": 18.1, "log10_rate_constant_per_second": {"r²SCAN+rVV10": [0.8, 4.7, 7.1], "rev-vdW-DF2": [4.8, 7.8, 9.7], "optB88-vdW": [3.0, 6.4, 8.5], "HSE06-D3(BJ)": [5.0, 7.4], "ωB97M-V": [1.4, 5.1, 7.5]}}}, "fastest_reaction_by_r²SCAN+rVV10_at_400_C": {"equation": "O–H* + MoO₂Cl₂ → O–MoO₂Cl* + HCl", "doubts": ["Some of these results are doubtful; see the notes after them."], "sort": "exchange of its Cl with the face's O–H", "lengths_at_its_top_Å": {"O–H, parting": 1.37, "H–Cl, forming": 1.44, "Mo–O, forming": 1.89}, "barrier_eV": {"r²SCAN+rVV10": 0.59, "rev-vdW-DF2": 0.48, "optB88-vdW": 0.54, "HSE06-D3(BJ)": 0.46, "ωB97M-V": 0.71, "spread": "0.25 eV (42%)"}, "reaction_energy_with_the_by_product_in_the_gas_eV": {"r²SCAN+rVV10": -1.02, "rev-vdW-DF2": -0.77, "optB88-vdW": -0.89, "HSE06-D3(BJ)": -1.1, "ωB97M-V": -1.01, "spread": "0.33 eV (32%)"}, "the_same_with_the_product_settled_to_a_lower_form_which_the_rates_do_not_use_eV": {"r²SCAN+rVV10": -1.22, "rev-vdW-DF2": -0.93, "optB88-vdW": -1.05, "HSE06-D3(BJ)": -1.31, "ωB97M-V": -1.21, "spread": "0.38 eV (31%)"}, "desorption_barrier_of_the_by_product_eV": {"r²SCAN+rVV10": 0.36, "rev-vdW-DF2": 0.33, "optB88-vdW": 0.36, "HSE06-D3(BJ)": 0.38, "ωB97M-V": 0.28, "spread": "0.10 eV (28%)"}, "vibrations": "calculated", "log10_prefactor_per_second_at_400_C": 12.4, "notes_on_the_results": {"doubts": ["An approximate top stands in for its transition state, so its rate is rough.", "Its top is a saddle that a separate search of ours found, and wasn't converged again here."]}}, "log10_rate_of_the_fastest_reaction_per_site_per_second": {"r²SCAN+rVV10": [4.2, 4.2, 4.1], "rev-vdW-DF2": [4.2, 4.2, 4.0], "optB88-vdW": [4.2, 4.2, 4.1], "HSE06-D3(BJ)": [4.2, 4.2, 4.1], "ωB97M-V": [4.2, 4.2, 4.1], "spread": [0.0, 0.0, 0.1]}, "other_reactions": [{"equation": "MoO₂Cl₂ → MoO₂Cl* + Cl*", "doubts": ["Some of these results are doubtful; see the notes after them."], "r²SCAN+rVV10": {"reaction_energy_eV": -1.87}, "notes_on_the_results": {"doubts": ["At 400 °C its product mostly falls back.", "One of its bonds parts where no saddle was located, so its saddle is that of another stage.", "Its saddle is very loose, or another motion's."]}}, {"equation": "O–H* + MoO₂Cl₂ → O–MoOCl₂(OH)*", "doubts": ["Some of these results are doubtful; see the notes after them."], "r²SCAN+rVV10": {"reaction_energy_eV": -1.96}, "notes_on_the_results": {"doubts": ["At 400 °C its product mostly falls back.", "Its reaction energy is that of a lower form of the product, to which no way was calculated."]}}], "notes_on_the_results": {"doubts": ["D3's coefficients for Mo switch near these structures, by a step of about 0.09 eV for each such atom, so HSE06-D3(BJ)'s values are less sure."]}}}, "inhibitor_on_the_clean_surfaces": {"H-terminated Ge": {"cell": "1.28 nm², 80 atoms before the gas, 2×2 k-points and 510 eV", "whole_molecule": {"held_by": "no bond or hydrogen bond, going by distances", "shortest_distances_Å": {"its C to the face's H": 2.61}, "binding_energy_eV": {"r²SCAN+rVV10": -0.39, "rev-vdW-DF2": -0.36, "optB88-vdW": -0.49, "HSE06-D3(BJ)": -0.5, "ωB97M-V": -0.47, "spread": "0.14 eV (36%)"}, "vibrations": "calculated", "desorption": {"log10_rate_constant_per_second": {"r²SCAN+rVV10": ["at once", "at once", "at once"], "rev-vdW-DF2": ["at once", "at once", "at once"], "optB88-vdW": [12.5, "at once", "at once"], "HSE06-D3(BJ)": [12.3, 13.1, "at once"], "ωB97M-V": [12.7, "at once", "at once"]}}}, "fastest_reaction_by_r²SCAN+rVV10_at_400_C": {"equation": "Ge–H* + aniline → Ge–NHPh* + H₂", "doubts": ["Its top is the highest structure on the lowest way through all that DFT's search calculated, and may be no true saddle.", "Some of these results are doubtful; see the notes after them."], "sort": "coupling of its N–H with the face's Ge–H, which frees H₂", "lengths_at_its_top_Å": {"Ge–H, parting": 2.1, "N–H, parting": 1.02, "H–H, forming": 2.07, "N–Ge, forming": 2.14}, "barrier_eV": {"r²SCAN+rVV10": 1.78, "rev-vdW-DF2": 1.56, "optB88-vdW": 1.58, "HSE06-D3(BJ)": 1.8, "ωB97M-V": 2.09, "spread": "0.53 eV (30%)"}, "top_eV": {"r²SCAN+rVV10": 1.39, "rev-vdW-DF2": 1.2, "optB88-vdW": 1.09, "ωB97M-V": 1.62}, "reaction_energy_with_the_by_product_in_the_gas_eV": {"r²SCAN+rVV10": -0.02, "rev-vdW-DF2": -0.02, "optB88-vdW": -0.16, "HSE06-D3(BJ)": -0.05, "ωB97M-V": -0.04, "spread": "0.14 eV"}, "desorption_barrier_of_the_by_product_eV": {"r²SCAN+rVV10": 0.05, "rev-vdW-DF2": 0.06, "optB88-vdW": 0.08, "HSE06-D3(BJ)": 0.08, "ωB97M-V": 0.07, "spread": "0.03 eV"}, "vibrations": "calculated and estimated", "log10_prefactor_per_second_at_400_C": 11.7, "notes_on_the_results": {"doubts": ["An approximate top stands in for its transition state, so its rate is rough."]}}, "log10_rate_of_the_fastest_reaction_per_site_per_second": {"r²SCAN+rVV10": [-12.5, -9.9, -7.9], "rev-vdW-DF2": [-11.2, -8.5, -6.7], "optB88-vdW": [-10.1, -7.7, -6.1], "HSE06-D3(BJ)": [-11.8, -9.2, -7.3], "ωB97M-V": [-11.2, -11.5, -9.3], "spread": [2.4, 3.8, 3.2]}, "other_reactions": [{"equation": "aniline → NHPh* + H*, by N–H scission", "doubts": ["Some of these results are doubtful; see the notes after them."], "r²SCAN+rVV10": {"reaction_energy_eV": 0.02}, "notes_on_the_results": {"doubts": ["At 400 °C its product mostly falls back.", "Its reaction energy is that of a lower form of the product, to which no way was calculated."]}}]}, "HfO₂": {"cell": "1.19 nm², 105 atoms before the gas, 1×1 k-points and 540 eV", "whole_molecule": {"held_by": "1 bond between its N and the face's Hf and 1 hydrogen bond between its H and the face's O", "shortest_distances_Å": {"its N to the face's Hf": 2.45, "its H to the face's O": 1.93}, "bader_charge_of_the_bound_molecule_e": 0.05, "binding_energy_eV": {"r²SCAN+rVV10": -1.4, "rev-vdW-DF2": -1.18, "optB88-vdW": -1.42, "HSE06-D3(BJ)": -1.54, "ωB97M-V": -1.5, "spread": "0.36 eV (26%)"}, "vibrations": "calculated", "desorption": {"log10_prefactor_per_second_at_400_C": 18.1, "log10_rate_constant_per_second": {"r²SCAN+rVV10": [6.0, 8.7, 10.4], "rev-vdW-DF2": [8.1, 10.3, 11.7], "optB88-vdW": [5.8, 8.6, 10.3], "HSE06-D3(BJ)": [4.7, 7.7, 9.6], "ωB97M-V": [5.1, 8.0, 9.8], "spread": [3.4, 2.6, 2.1]}}}, "fastest_reaction_by_r²SCAN+rVV10_at_400_C": {"equation": "OH* + aniline → NHPh* + H₂O", "sort": "condensation of its N–H with the face's O–H group", "lengths_at_its_top_Å": {"N–H, parting": 1.44, "H–O, forming": 1.11, "Hf–N, forming": 2.28}, "barrier_eV": {"r²SCAN+rVV10": 1.07, "rev-vdW-DF2": 1.0, "optB88-vdW": 1.08, "HSE06-D3(BJ)": 1.08, "ωB97M-V": 1.2, "spread": "0.20 eV (19%)"}, "top_eV": {"r²SCAN+rVV10": -0.33, "rev-vdW-DF2": -0.18, "optB88-vdW": -0.34, "HSE06-D3(BJ)": -0.45, "ωB97M-V": -0.29, "spread": "0.27 eV (82%)"}, "reaction_energy_with_the_by_product_in_the_gas_eV": {"r²SCAN+rVV10": 0.28, "rev-vdW-DF2": 0.39, "optB88-vdW": 0.29, "HSE06-D3(BJ)": 0.1, "ωB97M-V": 0.25, "spread": "0.29 eV (104%)"}, "desorption_barrier_of_the_by_product_eV": {"r²SCAN+rVV10": 0.63, "rev-vdW-DF2": 0.58, "optB88-vdW": 0.65, "HSE06-D3(BJ)": 0.58, "ωB97M-V": 0.6, "spread": "0.07 eV (11%)"}, "vibrations": "calculated", "log10_prefactor_per_second_at_400_C": 13.3}, "log10_rate_of_the_fastest_reaction_per_site_per_second": {"r²SCAN+rVV10": [2.0], "rev-vdW-DF2": [0.3, 1.0, 1.2], "optB88-vdW": [1.1, 1.8, 2.0], "HSE06-D3(BJ)": [2.4, 3.2, 2.9], "ωB97M-V": [1.2, 2.0]}, "other_reactions": [{"equation": "aniline → aniline*, which only swaps a proton with the face", "doubts": ["Some of these results are doubtful; see the notes after them."], "r²SCAN+rVV10": {"reaction_energy_eV": -1.37}, "notes_on_the_results": {"doubts": ["At 400 °C its product mostly falls back.", "Its saddle is very loose, or another motion's.", "Bonds other than its own changed too, and the energies include that.", "Its product is the whole molecule again, so its energy is no scission's, and its rate is only that of the swap."]}}]}}, "inhibitor_layers": {"H-terminated Ge": {"no_layer": "No layer was built, since by r²SCAN+rVV10 the whole molecule leaves within a second even at 100 °C, and no reaction that was found would leave a lasting product within an hour at 1 kPa and up to 400 °C."}, "HfO₂": {"form": "a layer of C₆H₆N from aniline, held by N–Hf bonds, in place of some of the face's OH (aniline + OH* → C₆H₆N* + H₂O)", "molecules_in_the_cell": 5, "molecules_per_nm2": 4.2, "height_Å": 4.2, "bonds_to_the_face": {"N–Hf": {"for_each_molecule": 1.6, "mean_Å": 2.26}}, "share_of_the_face_hidden_from_above": 0.95, "widest_opening_from_above_Å": 1.2, "widest_opening_with_one_missing_Å": 2.3, "face's_protons_left_in_the_cell": {"O–H": 3}, "energy_of_adding_the_first_eV": {"r²SCAN+rVV10": 0.23, "rev-vdW-DF2": 0.34, "optB88-vdW": 0.24, "HSE06-D3(BJ)": 0.04, "ωB97M-V": 0.19, "spread": "0.30 eV (130%)"}, "loss_by_heat": {"equation": "C₆H₆N* + H* → aniline", "doubts": ["Some of these results are doubtful; see the notes after them."], "top_eV": {"r²SCAN+rVV10": 0.67, "rev-vdW-DF2": 0.63, "optB88-vdW": 0.62, "HSE06-D3(BJ)": 0.66, "ωB97M-V": 0.67, "spread": "0.05 eV (7%)"}, "reaction_energy_with_the_by_product_in_the_gas_eV": {"r²SCAN+rVV10": 1.11, "rev-vdW-DF2": 0.84, "optB88-vdW": 1.06, "HSE06-D3(BJ)": 1.26, "ωB97M-V": 1.13, "spread": "0.42 eV (38%)"}, "vibrations": "calculated and estimated", "log10_rate_per_molecule_per_second": {"r²SCAN+rVV10": [4.8, 7.6, 9.0], "rev-vdW-DF2": [6.7, 8.4, 9.4], "optB88-vdW": [4.2, 7.2, 9.0], "HSE06-D3(BJ)": [3.6, 6.8, 8.6], "ωB97M-V": [3.7, 6.9, 8.7], "spread": [3.1, 1.6, 0.8]}, "notes_on_the_results": {"doubts": ["A stretch of its way has no located saddle, and a higher one may lie there.", "Its top has no imaginary vibration among the atoms that were moved, so it's very flat, or needs more of the face to move.", "The layer is crowded, in that its weakest molecule gains 0.5 eV less than a lone one in r²SCAN+rVV10. Any one molecule's loss can relieve that, so a fast loss may only thin the layer."]}}, "loss_by_H₂": {"equation": "C₆H₆N* + H₂ → aniline + H*", "doubts": ["Some of these results are doubtful; see the notes after them."], "top_eV": {"r²SCAN+rVV10": 0.98, "rev-vdW-DF2": 1.0, "optB88-vdW": 1.02, "HSE06-D3(BJ)": 0.96, "ωB97M-V": 1.02, "spread": "0.06 eV (6%)"}, "reaction_energy_with_the_by_product_in_the_gas_eV": {"r²SCAN+rVV10": 1.56, "rev-vdW-DF2": 1.39, "optB88-vdW": 1.67, "HSE06-D3(BJ)": 1.59, "ωB97M-V": 1.56, "spread": "0.28 eV (18%)"}, "vibrations": "calculated", "log10_rate_per_molecule_per_second": {"r²SCAN+rVV10": [-6.9, -4.4, -3.0], "rev-vdW-DF2": [-6.7, -4.5, -3.0], "optB88-vdW": [-7.7, -4.7, -3.2], "HSE06-D3(BJ)": [-6.9, -4.2, -2.8], "ωB97M-V": [-7.1, -4.7, -3.2], "spread": [1.0, 0.5, 0.4]}, "notes_on_the_results": {"doubts": ["A path with a saddle 0.15 eV lower was passed over, for its poorer product or its other stages.", "The layer is crowded, in that its weakest molecule gains 0.5 eV less than a lone one in r²SCAN+rVV10. Any one molecule's loss can relieve that, so a fast loss may only thin the layer."]}}, "notes_on_the_results": {"doubts": ["At 200 °C, with the inhibitor at 100 Pa and what it gives off at 0.1 Pa, this layer's free energy is about 1.2 eV a cell above that of the clean face, by r²SCAN+rVV10 and a lone molecule's thermal terms. So it would fill only with more of the inhibitor, or less of that gas."]}}}, "precursor_on_a_full_layer": {"HfO₂": {"note": "These take the layer as given, though r²SCAN+rVV10 doesn't show it to stay at 250 or 400 or 550 °C.", "cell": "1.19 nm², with 160 atoms in the slab and its layer, 1×1 k-points and a cutoff of 540 eV", "doubts": ["Some of these results are doubtful; see the notes after them."], "not_searched": ["The clean face's reaction O–H* + MoO₂Cl₂ → O–MoOCl₂(OH)* wasn't searched here."], "whole_molecule": {"held_by": "hydrogen bonding of its O to an inhibitor's H", "shortest_distances_Å": {"its O to an inhibitor's H": 2.2}, "height_of_its_Mo_above_the_undisturbed_layer's_highest_heavy_atom_Å": -0.7, "bader_charge_of_the_bound_molecule_e": -0.09, "binding_energy_eV": {"r²SCAN+rVV10": -0.51, "rev-vdW-DF2": -0.35, "optB88-vdW": -0.58, "HSE06-D3(BJ)": -0.58, "spread": "0.23 eV (45%)"}, "vibrations": "estimated", "desorption": {"log10_rate_constant_per_second": {"r²SCAN+rVV10": [12.8, "at once", "at once"], "rev-vdW-DF2": ["at once", "at once", "at once"], "optB88-vdW": [12.2, "at once", "at once"], "HSE06-D3(BJ)": [12.2, "at once", "at once"]}}}, "fastest_reaction_by_r²SCAN+rVV10_at_400_C": {"doubts": ["Some of these results are doubtful; see the notes after them."], "sort": "exchange of its Cl with the face's O–H", "lengths_at_its_top_Å": {"O–H, parting": 1.41, "H–Cl, forming": 1.42, "Mo–O, forming": 1.82}, "barrier_eV": {"r²SCAN+rVV10": 0.57, "rev-vdW-DF2": 0.69, "optB88-vdW": 0.66, "HSE06-D3(BJ)": 0.83, "spread": "0.26 eV (46%)"}, "top_eV": {"r²SCAN+rVV10": 0.05, "rev-vdW-DF2": 0.34, "optB88-vdW": 0.08, "HSE06-D3(BJ)": 0.24, "spread": "0.29 eV"}, "reaction_energy_with_the_by_product_in_the_gas_eV": {"r²SCAN+rVV10": 0.06, "rev-vdW-DF2": 0.25, "optB88-vdW": 0.05, "HSE06-D3(BJ)": 0.14, "spread": "0.20 eV"}, "vibrations": "calculated and from the clean face and estimated", "log10_prefactor_per_second_at_400_C": 10.7, "notes_on_the_results": {"doubts": ["Its saddle wasn't followed down to the reactants and the products.", "In the learned potential its products didn't keep the equation's bonds while they lay together on the surface, so only their energy apart is given.", "Other bonds changed too, or an inhibitor was pushed up, and the energies include that."]}}, "log10_rate_of_the_fastest_reaction_per_site_per_second": {"r²SCAN+rVV10": [-2.1, -2.1, -2.0], "rev-vdW-DF2": [-4.9, -4.2, -3.8], "optB88-vdW": [-2.4, -2.3, -2.2], "HSE06-D3(BJ)": [-4.0, -3.5, -3.2], "spread": [2.8, 2.1, 1.8]}, "other_reactions": [{"doubts": ["Some of these results are doubtful; see the notes after them."], "notes_on_the_results": {"doubts": ["At 400 °C its product mostly falls back.", "Its saddle wasn't followed down to the reactants and the products."]}}, {"doubts": ["Some of these results are doubtful; see the notes after them."], "r²SCAN+rVV10": {"top_eV": 0.21, "reaction_energy_with_the_by_product_in_the_gas_eV": -0.16}, "notes_on_the_results": {"doubts": ["Its saddle wasn't followed down to the reactants and the products.", "Its saddle is so flat that the precursor's and the reacting atoms' vibrations show no unstable mode, so it may be only a shoulder.", "Other bonds changed too, or an inhibitor was pushed up, and the energies include that."]}}], "notes_on_the_results": {"doubts": ["D3's coefficients for Mo switch near these structures, by a step of about 0.15 eV for each such atom, so HSE06-D3(BJ)'s values are less sure."]}}}, "precursor_on_a_layer_with_one_molecule_missing": {"HfO₂": {"note": "These take the layer as given, though r²SCAN+rVV10 doesn't show it to stay at 250 or 400 or 550 °C.", "cell": "1.19 nm², with 149 atoms in the slab and its layer, 1×1 k-points and a cutoff of 540 eV", "doubts": ["Some of these results are doubtful; see the notes after them."], "not_searched": ["The clean face's reaction O–H* + MoO₂Cl₂ → O–MoOCl₂(OH)* wasn't searched here.", "The products of scission of its Mo–Cl bond were only the bound precursor, with a bridging ligand."], "whole_molecule": {"held_by": "bonding of its Mo to the face's O, bonding of its O to the face's Hf and bonding of its Cl to the face's Hf", "shortest_distances_Å": {"its Mo to the face's O": 2.04, "its O to the face's Hf": 2.38}, "height_of_its_Mo_above_the_undisturbed_layer's_highest_heavy_atom_Å": -4.0, "bader_charge_of_the_bound_molecule_e": -0.22, "binding_energy_eV": {"r²SCAN+rVV10": -1.29, "rev-vdW-DF2": -0.87, "optB88-vdW": -1.14, "HSE06-D3(BJ)": -1.29, "spread": "0.42 eV (33%)"}, "vibrations": "estimated", "desorption": {"log10_prefactor_per_second_at_400_C": 18.3, "log10_rate_constant_per_second": {"r²SCAN+rVV10": [6.0, 8.7, 10.5], "rev-vdW-DF2": [10.0, 11.9, 13.0], "optB88-vdW": [7.4, 9.8, 11.4], "HSE06-D3(BJ)": [6.0, 8.8, 10.5], "spread": [4.0, 3.2, 2.5]}}}, "fastest_reaction_by_r²SCAN+rVV10_at_400_C": {"doubts": ["Some of these results are doubtful; see the notes after them."], "sort": "exchange of its Cl with the face's O–H", "lengths_at_its_top_Å": {"O–H, parting": 1.4, "H–Cl, forming": 1.44, "Mo–O, forming": 1.89}, "barrier_eV": {"r²SCAN+rVV10": 1.26, "rev-vdW-DF2": 1.03, "optB88-vdW": 1.05, "HSE06-D3(BJ)": 1.28, "spread": "0.25 eV (20%)"}, "top_eV": {"r²SCAN+rVV10": -0.03, "rev-vdW-DF2": 0.16, "optB88-vdW": -0.09, "HSE06-D3(BJ)": -0.01, "spread": "0.25 eV"}, "reaction_energy_with_the_by_product_in_the_gas_eV": {"r²SCAN+rVV10": -0.41, "rev-vdW-DF2": -0.22, "optB88-vdW": -0.4, "HSE06-D3(BJ)": -0.64, "spread": "0.42 eV (102%)"}, "vibrations": "calculated and from the clean face and estimated", "log10_prefactor_per_second_at_400_C": 13.2, "notes_on_the_results": {"doubts": ["Its own way in had a hump, which isn't counted, since in the learned potential another pose gets to the face more easily. No path between the two was searched.", "In DFT its products didn't keep the equation's bonds while they lay together on the surface, so only their energy apart is given.", "Other bonds changed too, or an inhibitor was pushed up, and the energies include that."]}}, "log10_rate_of_the_fastest_reaction_per_site_per_second": {"r²SCAN+rVV10": [-0.7, -0.8, -0.9], "rev-vdW-DF2": [-2.5, -2.2, -2.0], "optB88-vdW": [-0.1, -0.3, -0.5], "HSE06-D3(BJ)": [-0.9, -1.0, -1.0], "spread": [2.4, 1.5]}, "notes_on_the_results": {"doubts": ["Other bonds changed too, or an inhibitor was pushed up, and the energies include that.", "D3's coefficients for Mo switch near these structures, by a step of about 0.14 eV for each such atom, so HSE06-D3(BJ)'s values are less sure."]}}}, "comparison": {"about": "These are calculated steps on ideal slabs, and no forecast of whether or where a film grows, even where the methods agree. A rule that we built on such steps called 22 of 50 published cases of selective deposition rightly (44%), where always saying “no selectivity” gets 25. What follows comes from the same states as the rates above. The precursor's uptake is how often an empty site gains it for at least a second. Where the bound molecule stays that long, every collision is assumed to count, less any that a calculated saddle before that state turns back. Otherwise it's the collisions times the chance of its likeliest reaction that leaves its central atom there. It has a range where a product can fall back or carry that atom off, or where the whole molecule, if it ignored its neighbours, would fill most sites but leaves within a second, as the further step that uses that state up takes a second or no time. Where r²SCAN+rVV10 has a by-product leave within that second, its calculated exit is the further step, and gives no range. By our own criterion the inhibitor stays where a lone molecule takes the layer's form within 100 s at 100 Pa, and then can't return to the gas within a second. A form that loses an H to a metal, or an acidic one to a bare metallic nitride's N or a metal's adsorbed O (whose hop to the metal is assumed), stays instead unless it's over 0.2 eV uphill in free energy, with that H adsorbed or gone as H₂ at 0.1 Pa, and always where we lack the H's energy. The layer is then taken to be complete, unless heat removes one of its molecules, or takes one over the top of a scission on a metal (other than a β hydrogen's), within a second, which may only thin it, and the precursor then has no rate. Nor has it where a form that wouldn't last crosses such a top, or loses one of two fragments other than H, sooner than it returns to the gas. Otherwise, where no form stays the surface is taken to be clean, though a few molecules may still break there, and where only another form does, whose layer wasn't calculated, the precursor has no rate. A layer is full by our own cut-off on what a further molecule gains, and a missing molecule's site is as it was before the inhibitor came. Further bonds, cross-links and reactions of a molecule's leftover ligands are left out, and only a few sorts of loss were searched. A form that has given off a by-product is assumed not to return, though on a hydroxylated oxide it might, by taking a neighbouring OH's proton.", "the_inhibitor's_fate": {"H-terminated Ge": {"r²SCAN+rVV10": ["reacts too slowly to stay", "reacts too slowly to stay", "reacts too slowly to stay"], "rev-vdW-DF2": ["reacts too slowly to stay", "reacts too slowly to stay", "reacts too slowly to stay"], "optB88-vdW": ["reacts too slowly to stay", "reacts too slowly to stay", "reacts too slowly to stay"], "HSE06-D3(BJ)": ["reacts too slowly to stay", "reacts too slowly to stay", "reacts too slowly to stay"], "ωB97M-V": ["reacts too slowly to stay", "reacts too slowly to stay", "reacts too slowly to stay"]}, "HfO₂": {"r²SCAN+rVV10": ["thins or decomposes", "thins or decomposes", "thins or decomposes"], "rev-vdW-DF2": ["thins or decomposes", "thins or decomposes", "thins or decomposes"], "optB88-vdW": ["thins or decomposes", "thins or decomposes", "thins or decomposes"], "HSE06-D3(BJ)": ["thins or decomposes", "thins or decomposes", "thins or decomposes"], "ωB97M-V": ["thins or decomposes", "thins or decomposes", "thins or decomposes"]}}, "log10_of_the_precursor's_uptake_on_H-terminated Ge_over_that_on_HfO₂": {"without the inhibitor": {"r²SCAN+rVV10": ["-10.4 to -8.3", "-8.8 to -7.4", "-7.8 to -6.7"], "rev-vdW-DF2": ["-10.7 to -8.3", "-9.1 to -7.4", "-7.9 to -6.6"], "optB88-vdW": ["-9.8 to -7.0", "-8.4 to -6.3", "-7.4 to -5.9"], "HSE06-D3(BJ)": ["-8.0 to -6.3", "-7.0 to -5.8", -6.3], "spread": [2.7, 2.1, 1.6]}}, "at_400_C": {"the inhibitor": "By r²SCAN+rVV10, on H-terminated Ge the inhibitor reacts too slowly to stay, and on HfO₂ it thins or decomposes. On HfO₂ heat removes a better-held molecule of the layer in very roughly 10^-8 s (C₆H₆N* + H* → aniline, +1.1 eV). What that leaves can differ from the calculated gap.", "without the inhibitor": "By r²SCAN+rVV10, on H-terminated Ge the precursor is taken up by reacting (Ge–H* + MoO₂Cl₂ → Ge–MoO₂Cl* + HCl), at about 10^-5 s⁻¹, or at about 10^-3 s⁻¹ if the product of another path (Ge–H* + MoO₂Cl₂ → Ge–(MoO₂Cl₂·H)*), which can fall back, is used up at once. On H-terminated Ge every H is taken to stay, but some may leave as H₂ at this temperature, and the uptake at the freed atoms, which is left out, could be far faster and so overturn any lead of the other face's. On H-terminated Ge the precursor also reacts and leaves again (Ge–H* + MoO₂Cl₂ → Ge–Cl* + MoHO₂Cl), at about 10^-4 s⁻¹, which doesn't deposit its central atom but changes the face. On HfO₂ the precursor is taken up by reacting (O–H* + MoO₂Cl₂ → O–MoO₂Cl* + HCl), at very roughly 10^4 s⁻¹. On HfO₂ the top is approximate, so the rate is rough. Its calculated uptake is at least tenfold faster on HfO₂ by all 4 methods."}}}